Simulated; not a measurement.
{"formula": "Bi2GeO5", "space_group": "Cmc2_1", "property": "core-level shift in X-ray photoemission", "of": {"line": "O 1s", "reference": "IrO₂, in space group 136"}, "method": {"name": "r²SCAN without spin–orbit coupling, with a core electron taken out of one atom in a supercell of 96 atoms, and the valence electrons relaxed (ΔSCF). Our own script subtracts the reference crystal's result", "program": "VASP 6.6.1, with our DFT code and pydefect 0.10.1 for a charged supercell's images", "known_error": "In our tests on 16 lines of oxides with a gap, 11 shifts were 0.4 to 1.5 eV above the measured ones, by 1.1 on average, and the others, which were Ti's and those of the narrow-gap Bi₂O₂Se, were up to 0.8 below them."}, "notes": ["The hole leaves the supercell charged. The screening part includes a correction of +0.38 eV for its periodic images, with the electrons' permittivity of 4.6 to 5.0 that our DFT code gives in r²SCAN.", "Counted from the valence band's top, as the known error's measurements of such crystals are too, a shift tells as much of that top as of the atom's charge. Counted from the Fermi level, as most spectra are, the line would lie higher by up to that top's real distance from the conduction band. The top is r²SCAN's, whose error differs between kinds of state, so a small shift between two crystals with unlike tops may be the functional's.", "The sites of O are numbered as the structure lists them, and a value without a site is the mean over its atoms.", "A positive shift is a higher binding energy than the reference's. The initial-state part is from the level's depth in the ground state, and the screening part is positive where the hole is screened less well than in the reference. Satellites, vibrations and surfaces are left out.", "The level's depth is from the crystal's own cell, and the screening part from two runs of the supercell with the same settings, with the hole and without. There the hole's atom is a species of its own, and the others may have softer PAW files.", "The reference was calculated at its measured structure.", "The remaining notes are on the crystal's structure and ground state.", "With spin–orbit coupling a gap in r²SCAN is usually too narrow, so it needn't be nearer the real one than the gap without."], "caution": "The crystal's structure or ground state is in some doubt; see the notes after the results.", "values": {"binding_energy_from_the_valence_band_top_eV": 528.43, "binding_energy_shift_eV": -1.57, "initial_state_part_eV": -2.82, "screening_part_eV": 1.26, "binding_energy_from_the_valence_band_top_by_site_eV": {"O1": 529.42, "O2": 528.4, "O3": 527.97}, "binding_energy_shift_by_site_eV": {"O1": -0.58, "O2": -1.6, "O3": -2.03}, "initial_state_part_by_site_eV": {"O1": -2.28, "O2": -2.97, "O3": -2.95}, "screening_part_by_site_eV": {"O1": 1.7, "O2": 1.38, "O3": 0.92}, "counted_from": "the valence band's top", "reference_counted_from": "the Fermi level"}, "structure": {"cell": {"a": 15.722, "b": 5.519, "c": 5.401}, "sites": [["Bi", "8b", 0.1684, 0.2193, 0], ["Ge", "4a", 0, 0.3138, 0.4578], ["O", "4a", 0, 0.4163, 0.7719], ["O", "8b", 0.0959, 0.1682, 0.4065], ["O", "8b", 0.2481, 0.0146, 0.7236]], "relaxed_in": "r²SCAN", "starting_structure": "a calculated one from the Materials Project"}, "ground_state": {"method": "r²SCAN", "program": "our DFT code", "energy_above_hull_meV_per_atom": 9, "magnetic_order": "none"}, "notes_on_the_results": {"notes": ["The remaining notes are on the crystal's structure and ground state.", "Learned potentials relaxed some other structures of this formula and put them higher, and DFT didn't calculate them, so one may still be lower.", "Without spin–orbit coupling, a wide gap in r²SCAN of an oxide of Bi is typically within about 10% of the measured edge of absorption."]}, "run_times": {"this_property": ["Our DFT code, r²SCAN DFPT permittivity and Born charges with their ground state (16 atoms, 120 k-points, further k-points of its own for the field's response): 16 s on 16 vCPUs (AMD EPYC).", "pydefect, image-charge correction: 1 s on 4 vCPUs (AMD EPYC).", "Its runs, timed or not, include those on its reference."]}}